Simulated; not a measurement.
{"formula": "Sr2MgWO6", "space_group": "I4/m", "property": "relaxed structure and formation energy", "method": {"name": "r²SCAN", "program": "dft", "known_error": "On oxides and halides in our tests, it missed measured formation enthalpies by 0.07 eV per atom and volumes by 1% on average. Its competing phases and elements may have used one too. Put on one zero, their energies agreed within 0.13 meV per atom in nine of ten, but about one magnetic run in fifty ended in another state."}, "notes": ["A learned potential took the relaxation's first steps, and DFT finished it. No distortion of lower symmetry was looked for, except any that an order of spins or orbitals brings, so the crystal may be unstable against one.", "The values with spin–orbit coupling rest on a further run, with no atom moved. All the others leave it out.", "The hull is built from a list of measured and predicted phases of these elements, in the same method. Most of those were relaxed by a learned potential and then loosely by DFT, which in a few left the potential's cell as it was.", "In our tests the cohesive energies of 22 transition metals missed by 0.4 eV per atom on average, and a compound carries its elements' errors in proportion.", "A label such as O1 counts that element's sites, in the structure's order.", "The formation energy is relative to fcc Sr (ferromagnetic in r²SCAN, unlike the real metal; the moments lower that metal by about 8 meV per Sr atom), hcp Mg, bcc W and O₂ molecules.", "In a wide-gap oxide of Ti, V, Nb, Ta, Mo or W, the gap in r²SCAN is typically 0 to 15% below the measured edge of absorption, by our tests."], "values": {"formation_energy_eV_per_atom": -3.019, "energy_above_hull_meV_per_atom": 0, "cohesive_energy_eV_per_atom": 6.05, "band_gap_eV": 3.45, "gap_is_direct": false, "least_direct_gap_eV": 3.47, "density_g_per_cm3": 6.44, "volume_Å3_per_atom": 12.37, "magnetic_order": "none", "formation_energy_with_spin_orbit_eV_per_atom": -3.013, "band_gap_with_spin_orbit_eV": 3.43, "least_direct_gap_with_spin_orbit_eV": 3.45, "dimensions_of_bonding": 3, "is_polar": false, "nearest_neighbours_Å": {"W–O": 1.92, "Mg–O": 2.06, "Sr–O": 2.61}, "neighbours": {"Sr": "12 O (4 at 2.61, 4 at 2.79 and 4 at 3.01 Å) [SrO₁₂ cuboctahedron]", "Mg": "6 O at 2.06 Å [MgO₆ octahedron]", "W": "6 O at 1.92 Å [WO₆ octahedron]", "O1": "1 W at 1.92 Å, 1 Mg at 2.06 Å and 4 Sr at 2.79 Å", "O2": "1 W at 1.92 Å, 1 Mg at 2.06 Å and 4 Sr (2 at 2.61 and 2 at 3.01 Å)"}, "shortest_distances_of_other_pairs_Å": {"Sr–Mg": 3.42, "Sr–W": 3.42, "Sr–Sr": 3.94, "Mg–W": 3.94}, "lowest_mixture_of_other_formulas": [{"formula": "Sr2WO5", "space_group": "C2/m", "share_of_atoms": 0.8, "formation_energy_eV_per_atom": -2.97, "structure_is_from": "our own calculations"}, {"formula": "MgO", "space_group": "Fm-3m", "share_of_atoms": 0.2, "formation_energy_eV_per_atom": -2.973, "structure_is_from": "the Materials Project"}], "energy_above_that_mixture_meV_per_atom": -48}, "measured": ["The measured optical gap is 3.6 eV, at room temperature, from the onset of optical absorption, taken here to be of the form with space group I4/m (quoted by Berger and Neaton, Physical Review B, 2012).", "The measured highest zone-centre phonon that isn't an LO mode is 857 cm⁻¹ (quoted by Andrews et al., Dalton Transactions, 2015).", "Measured: optical gap 3.6 eV (onset of absorption, approximate)."], "structure": {"cell": {"a": 5.57, "c": 7.971}, "sites": [["Sr", "4d", 0, 0.5, 0.25], ["Mg", "2a", 0, 0, 0], ["W", "2b", 0, 0, 0.5], ["O", "4e", 0, 0, 0.259], ["O", "8h", 0.2238, 0.2946, 0]], "relaxed_in": "r²SCAN", "before_relaxation": {"source": "a calculated one from the Materials Project", "space_group": "I4/m", "cell": {"a": 5.577, "c": 7.979}, "sites": [["Sr", "4d", 0, 0.5, 0.25], ["Mg", "2a", 0, 0, 0], ["W", "2b", 0, 0, 0.5], ["O", "4e", 0, 0, 0.2585], ["O", "8h", 0.2234, 0.2941, 0]]}}, "notes_on_the_results": {"notes": ["Through its 12 O, Sr shares faces with 6 Sr, 4 Mg and 4 W, and corners with 12 Sr. Through its 6 O, Mg shares faces with 8 Sr, and corners with 6 W. Through its 6 O, W shares faces with 8 Sr, and corners with 6 Mg.", "Another structure of this formula, one from the Materials Project in space group Fm-3m, lies 6 meV per atom above the crystal.", "The relaxed crystal is itself among the listed phases, one from the Materials Project, and the Materials Project or the COD lists a sample in its space group.", "No moments survive from a start with parallel spins.", "The band gap is indirect, from a point near k = (0.17, 0.17, 0) to the zone-boundary point k = (0.5, 0.5, 0). The least direct gap lies at the zone-boundary point k = (0.5, 0.5, 0). Here k is in the reciprocal axes of the conventional cell."]}, "run_times": {"relaxation_and_ground_state": ["r²SCAN single point, 3 runs (10 atoms): from 5 s (4×4×4 k-mesh) to 7 s (4×4×4 k-mesh, spin-polarised) on 4 vCPUs, summing to 18 s.", "r²SCAN relaxation (10 atoms, 4×4×4 k-mesh, 5 steps): 7 s on 4 vCPUs (Intel Xeon 6975P-C).", "r²SCAN single point with band energies, 3 runs (10 atoms, 4×4×4 k-mesh): from 5 s (bands at 31 k-points) to 13 s (bands at 82 k-points) on 4 vCPUs (AMD EPYC), summing to 24 s.", "r²SCAN+SOC single point with band energies (10 atoms, 4×4×4 k-mesh, bands at 8 k-points): 8 s on 4 vCPUs (AMD EPYC).", "Together these used 3.8 vCPU-minutes."]}}